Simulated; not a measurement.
{"material": "Sn(100) on TaC(110) (rock salt structure)", "family": "metal films on conducting carbides and nitrides", "design": {"metal": "Sn(100)", "substrate": "TaC(110)"}, "interface": "Sn(100) on TaC(110) (rock salt structure)", "metal_structure": "β-tin", "model": "A clean film on a clean face, at 0 K. It is strained to a common cell with at least six of its atoms to a layer, and never to a smaller one or a multiple of that, even where the two lattices match, so it usually meets the face at many different sites. The work of adhesion is the work to part them, or twice the metal's surface energy if that is less. The contact angle follows from it by the Young–Dupré equation.", "method": "r²SCAN+rVV10 with PAW at 450 eV, in the DFT code. The learned potential PET-MAD searched for the face's reconstruction and the film's placing, and DFT relaxed the lowest that it found, with the ceramic's lower half held and the film's outer layers rigid. There is no dipole correction. Each material's crystal and surface energy, and an insulator's band edges, were calculated once beforehand, and aren't among this design's timed runs.", "check_against_measurements": {"summary": "The work of adhesion was compared with published wetting, mostly read at second hand (Samsonov 1980, Xiao 1996, Nicholas 1998, Frage 2002, and others). Nearly all is of liquid drops, whose works were divided by 0.78, the median ratio of the liquids' measured tensions to the calculated surface energies. Only six pairs on these crystals were scored, too few for a verdict. Changes between Ag, Cu, Co and Ni on TiN were 0.89 J/m² off, against 1.68 for predicting none. The one change of substrate was 2.7 J/m² off, against a single doubtful angle for Co on ZrN, so the least change is supported only for a change of metal. On TiN and TiC, Ag, Cu, Co and Sn came out 0.5 to 1.2 J/m² too high. Pairs that reacted in the laboratory or were disputed were left out, though some are allowed here, such as Co on TiC. The angle was not scored, and the height is unchecked. Those six are all on the rock salt structure. Two that were found later, Cu on Mo₂C and Ag on Ti₂SnC, were missed by 0.1 and 0.2 J/m². The second was calculated to wet fully, so its value is just twice silver's surface energy. The other structures are unchecked, as are films of Sb, Bi and compounds.", "properties": {"work of adhesion": {"bar": "missed, with an error in a change of 1.30 J/m² where at most 0.45 was allowed, on 4 independent changes where 8 were needed", "least_change_taken_as_resolved": "1.5 J/m²"}}}, "caution": "Some of these results are doubtful; see the notes after them.", "work_of_adhesion_J_per_m2": 1.19, "work_to_part_J_per_m2": 2.65, "work_to_part_before_sides_relax_J_per_m2": 2.9, "work_to_part_by_PET_MAD_J_per_m2": 2.13, "given_back_as_sides_relax_J_per_m2": {"film": 0.12, "ceramic": 0.13}, "contact_angle_degrees": 0, "metal_surface_energy_J_per_m2": 0.59, "ceramic_surface_energy_mean_of_both_faces_J_per_m2": 3.75, "first_layer_above_highest_ceramic_atom_angstrom": 2.3, "first_layer_to_nearest_ceramic_atom": {"Sn–C": {"least_angstrom": 2.23, "mean_angstrom": 2.86, "film_atoms": 12, "film_atoms_near_the_least": 4, "near_means_within_angstrom": 0.35}, "Sn–Ta": {"least_angstrom": 2.93, "mean_angstrom": 3.04, "film_atoms": 12, "film_atoms_near_the_least": 12, "near_means_within_angstrom": 0.35}}, "in_the_top_angstrom_of_a_cell_of_the_bare_face": "1 C and 1 Ta", "area_angstrom2": 112.2, "film_principal_strains": [0.0515, -0.039], "angle_as_laid_between_film_shortest_in_plane_bond_and_face_shortest_repeat_degrees": 0.0, "k_mesh": [3, 2, 1], "structure_relaxed_by_PET_MAD": {"cell_angstrom": [[3.15, 8.909, 0.0], [-12.599, 0.0, 0.0], [0.0, 0.0, 30.18]], "elements": ["C", "C", "C", "C", "C", "C", "C", "C", "Ta", "Ta", "Ta", "Ta", "Ta", "Ta", "Ta", "Ta", "C", "C", "C", "C", "C", "C", "C", "C", "Ta", "Ta", "Ta", "Ta", "Ta", "Ta", "Ta", "Ta", "C", "C", "C", "C", "C", "C", "C", "C", "Ta", "Ta", "Ta", "Ta", "Ta", "Ta", "Ta", "Ta", "C", "C", "C", "C", "C", "C", "C", "C", "Ta", "Ta", "Ta", "Ta", "Ta", "Ta", "Ta", "Ta", "C", "C", "C", "C", "C", "C", "C", "C", "Ta", "Ta", "Ta", "Ta", "Ta", "Ta", "Ta", "Ta", "C", "C", "C", "C", "C", "C", "C", "C", "Ta", "Ta", "Ta", "Ta", "Ta", "Ta", "Ta", "Ta", "Sn", "Sn", "Sn", "Sn", "Sn", "Sn", "Sn", "Sn", "Sn", "Sn", "Sn", "Sn", "Sn", "Sn", "Sn", "Sn", "Sn", "Sn", "Sn", "Sn", "Sn", "Sn", "Sn", "Sn", "Sn", "Sn", "Sn", "Sn", "Sn", "Sn", "Sn", "Sn", "Sn", "Sn", "Sn", "Sn", "Sn", "Sn", "Sn", "Sn", "Sn", "Sn", "Sn", "Sn", "Sn", "Sn", "Sn", "Sn"], "positions_angstrom": [[-9.448, 2.229, 5.5], [-9.448, 6.683, 5.5], [-6.299, 2.229, 5.5], [-6.299, 6.683, 5.5], [-3.149, 2.229, 5.5], [-3.149, 6.683, 5.5], [0.0, 2.229, 5.5], [0.0, 6.683, 5.5], [-9.448, 0.002, 5.688], [-9.448, 4.456, 5.688], [-6.299, 0.002, 5.688], [-6.299, 4.456, 5.688], [-3.149, 0.002, 5.688], [-3.149, 4.456, 5.688], [0.0, 0.002, 5.688], [0.0, 4.456, 5.688], [-7.874, 0.002, 7.068], [-7.874, 4.456, 7.068], [-4.724, 0.002, 7.068], [-4.724, 4.456, 7.068], [-1.574, 0.002, 7.068], [-1.574, 4.456, 7.068], [-11.023, 0.002, 7.068], [1.575, 4.456, 7.068], [-7.874, 2.229, 6.974], [-7.874, 6.683, 6.974], [-4.724, 2.229, 6.974], [-4.724, 6.683, 6.974], [-1.574, 2.229, 6.974], [-1.574, 6.683, 6.974], [-11.023, 2.229, 6.974], [1.575, 6.683, 6.974], [-9.449, 2.227, 8.652], [-9.449, 6.681, 8.652], [-6.299, 2.227, 8.652], [-6.299, 6.681, 8.652], [-3.15, 2.227, 8.652], [-3.15, 6.681, 8.652], [0.0, 2.227, 8.652], [0.0, 6.681, 8.652], [-9.449, 0.0, 8.652], [-9.449, 4.454, 8.652], [-6.299, 0.0, 8.652], [-6.299, 4.454, 8.652], [-3.15, 0.0, 8.652], [-3.15, 4.454, 8.652], [0.0, 0.0, 8.652], [-0.0, 4.454, 8.652], [-7.87, 0.003, 10.224], [-7.888, 4.457, 10.206], [-4.726, -0.001, 10.231], [-4.711, 4.453, 10.206], [-1.58, 0.003, 10.226], [-1.58, 4.454, 10.218], [-11.026, 0.008, 10.222], [1.579, 4.458, 10.216], [-7.872, 2.223, 10.234], [-7.864, 6.692, 10.22], [-4.737, 2.22, 10.24], [-4.723, 6.688, 10.222], [-1.582, 2.233, 10.231], [-1.567, 6.678, 10.229], [-11.026, 2.235, 10.23], [1.575, 6.681, 10.225], [-9.454, 2.237, 11.838], [-9.439, 6.692, 11.828], [-6.312, 2.222, 11.843], [-6.291, 6.692, 11.806], [-3.172, 2.222, 11.852], [-3.136, 6.674, 11.83], [-0.009, 2.234, 11.837], [0.006, 6.68, 11.836], [-9.45, 0.012, 11.843], [-9.422, 4.465, 11.859], [-6.295, -0.011, 11.877], [-6.302, 4.459, 11.74], [-3.15, -0.003, 11.873], [-3.177, 4.447, 11.859], [-0.013, 0.021, 11.856], [0.004, 4.455, 11.828], [-7.88, 0.001, 13.408], [-7.858, 4.462, 13.356], [-4.724, -0.009, 13.41], [-4.751, 4.448, 13.376], [-1.572, 0.005, 13.394], [-1.584, 4.447, 13.365], [-11.03, 0.016, 13.39], [1.588, 4.466, 13.362], [-7.887, 2.237, 13.292], [-7.872, 6.723, 13.253], [-4.753, 2.236, 13.306], [-4.715, 6.673, 13.25], [-1.585, 2.278, 13.293], [-1.566, 6.621, 13.295], [-11.032, 2.278, 13.298], [1.588, 6.64, 13.284], [-4.958, 8.34, 15.654], [-12.413, 5.824, 15.743], [-6.315, 4.867, 15.072], [-12.714, 2.933, 15.771], [-3.4, 10.888, 15.901], [-11.012, 8.911, 15.632], [-9.272, 6.221, 15.793], [-3.066, 5.79, 15.721], [-9.54, 3.209, 15.688], [-3.279, 2.817, 15.798], [-7.812, 9.037, 15.634], [-1.449, 8.619, 15.649], [-7.693, 9.313, 18.881], [-1.743, 8.38, 18.82], [-8.878, 6.292, 18.717], [-2.828, 5.406, 18.716], [-9.668, 3.254, 18.689], [-3.566, 2.346, 18.699], [-4.864, 8.078, 18.82], [-12.058, 6.287, 18.684], [-5.988, 5.157, 18.819], [-12.802, 3.219, 18.724], [-6.758, 2.216, 18.784], [-10.779, 9.149, 18.811], [-5.196, 7.286, 21.746], [-12.02, 5.802, 21.746], [-6.246, 4.317, 21.746], [-13.07, 2.832, 21.746], [-4.146, 10.256, 21.746], [-10.97, 8.771, 21.746], [-8.346, 7.286, 21.746], [-2.571, 5.802, 21.746], [-9.396, 4.317, 21.746], [-3.621, 2.832, 21.746], [-7.296, 10.256, 21.746], [-1.522, 8.771, 21.746], [-7.558, 9.514, 24.68], [-1.784, 8.029, 24.68], [-8.608, 6.544, 24.68], [-2.834, 5.059, 24.68], [-9.658, 3.574, 24.68], [-3.884, 2.09, 24.68], [-4.934, 8.029, 24.68], [-11.758, 6.544, 24.68], [-5.984, 5.059, 24.68], [-12.808, 3.574, 24.68], [-7.033, 2.09, 24.68], [-10.708, 9.514, 24.68]]}, "structure_relaxed_by_DFT": {"cell_angstrom": [[3.15, 8.909, 0.0], [-12.599, 0.0, 0.0], [0.0, 0.0, 30.18]], "elements": ["C", "C", "C", "C", "C", "C", "C", "C", "Ta", "Ta", "Ta", "Ta", "Ta", "Ta", "Ta", "Ta", "C", "C", "C", "C", "C", "C", "C", "C", "Ta", "Ta", "Ta", "Ta", "Ta", "Ta", "Ta", "Ta", "C", "C", "C", "C", "C", "C", "C", "C", "Ta", "Ta", "Ta", "Ta", "Ta", "Ta", "Ta", "Ta", "C", "C", "C", "C", "C", "C", "C", "C", "Ta", "Ta", "Ta", "Ta", "Ta", "Ta", "Ta", "Ta", "C", "C", "C", "C", "C", "C", "C", "C", "Ta", "Ta", "Ta", "Ta", "Ta", "Ta", "Ta", "Ta", "C", "C", "C", "C", "C", "C", "C", "C", "Ta", "Ta", "Ta", "Ta", "Ta", "Ta", "Ta", "Ta", "Sn", "Sn", "Sn", "Sn", "Sn", "Sn", "Sn", "Sn", "Sn", "Sn", "Sn", "Sn", "Sn", "Sn", "Sn", "Sn", "Sn", "Sn", "Sn", "Sn", "Sn", "Sn", "Sn", "Sn", "Sn", "Sn", "Sn", "Sn", "Sn", "Sn", "Sn", "Sn", "Sn", "Sn", "Sn", "Sn", "Sn", "Sn", "Sn", "Sn", "Sn", "Sn", "Sn", "Sn", "Sn", "Sn", "Sn", "Sn"], "positions_angstrom": [[-9.448, 2.229, 5.5], [-9.448, 6.683, 5.5], [-6.299, 2.229, 5.5], [-6.299, 6.683, 5.5], [-3.149, 2.229, 5.5], [-3.149, 6.683, 5.5], [0.0, 2.229, 5.5], [0.0, 6.683, 5.5], [-9.448, 0.002, 5.688], [-9.448, 4.456, 5.688], [-6.299, 0.002, 5.688], [-6.299, 4.456, 5.688], [-3.149, 0.002, 5.688], [-3.149, 4.456, 5.688], [0.0, 0.002, 5.688], [0.0, 4.456, 5.688], [-7.874, 0.002, 7.068], [-7.874, 4.456, 7.068], [-4.724, 0.002, 7.068], [-4.724, 4.456, 7.068], [-1.574, 0.002, 7.068], [-1.574, 4.456, 7.068], [-11.023, 0.002, 7.068], [1.575, 4.456, 7.068], [-7.874, 2.229, 6.974], [-7.874, 6.683, 6.974], [-4.724, 2.229, 6.974], [-4.724, 6.683, 6.974], [-1.574, 2.229, 6.974], [-1.574, 6.683, 6.974], [-11.023, 2.229, 6.974], [1.575, 6.683, 6.974], [-9.449, 2.227, 8.652], [-9.449, 6.681, 8.652], [-6.299, 2.227, 8.652], [-6.299, 6.681, 8.652], [-3.15, 2.227, 8.652], [-3.15, 6.681, 8.652], [0.0, 2.227, 8.652], [0.0, 6.681, 8.652], [-9.449, 0.0, 8.652], [-9.449, 4.454, 8.652], [-6.299, 0.0, 8.652], [-6.299, 4.454, 8.652], [-3.15, 0.0, 8.652], [-3.15, 4.454, 8.652], [0.0, 0.0, 8.652], [0.0, 4.454, 8.652], [-7.873, -0.001, 10.231], [-7.873, 4.454, 10.204], [-4.724, -0.001, 10.231], [-4.722, 4.453, 10.207], [-1.574, 0.001, 10.231], [-1.574, 4.454, 10.209], [-11.023, 0.001, 10.231], [1.574, 4.456, 10.207], [-7.873, 2.228, 10.262], [-7.874, 6.681, 10.261], [-4.723, 2.228, 10.261], [-4.723, 6.678, 10.266], [-1.575, 2.23, 10.266], [-1.573, 6.677, 10.266], [-11.023, 2.231, 10.265], [1.576, 6.681, 10.263], [-9.454, 2.228, 11.822], [-9.438, 6.683, 11.821], [-6.307, 2.224, 11.82], [-6.287, 6.679, 11.821], [-3.151, 2.226, 11.824], [-3.144, 6.677, 11.828], [-0.003, 2.229, 11.827], [0.005, 6.681, 11.825], [-9.447, 0.001, 11.878], [-9.447, 4.457, 11.84], [-6.299, -0.003, 11.879], [-6.296, 4.449, 11.835], [-3.148, -0.002, 11.879], [-3.147, 4.45, 11.847], [0.004, 0.001, 11.879], [0.001, 4.457, 11.848], [-7.874, -0.006, 13.371], [-7.878, 4.455, 13.316], [-4.727, -0.007, 13.372], [-4.724, 4.445, 13.321], [-1.569, 0.005, 13.371], [-1.573, 4.452, 13.338], [-11.018, 0.006, 13.369], [1.58, 4.46, 13.332], [-7.883, 2.284, 13.273], [-7.86, 6.622, 13.269], [-4.734, 2.277, 13.268], [-4.715, 6.613, 13.287], [-1.579, 2.285, 13.284], [-1.565, 6.622, 13.285], [-11.029, 2.296, 13.284], [1.587, 6.626, 13.272], [-4.746, 8.852, 15.602], [-12.517, 5.95, 15.713], [-6.244, 5.825, 15.673], [-12.635, 3.025, 15.696], [-3.194, 11.777, 15.727], [-11.018, 8.922, 15.602], [-9.358, 6.043, 15.721], [-3.096, 5.828, 15.689], [-9.485, 3.084, 15.676], [-3.218, 2.9, 15.724], [-7.838, 8.972, 15.601], [-1.595, 8.855, 15.602], [-7.734, 9.246, 18.812], [-1.764, 8.322, 18.732], [-8.91, 6.279, 18.646], [-2.833, 5.33, 18.626], [-9.747, 3.236, 18.629], [-3.684, 2.298, 18.594], [-4.779, 8.574, 18.839], [-11.989, 6.508, 18.593], [-5.893, 5.652, 18.668], [-12.832, 3.474, 18.631], [-6.756, 2.598, 18.659], [-10.758, 9.389, 18.741], [-5.209, 7.352, 21.634], [-12.033, 5.868, 21.634], [-6.259, 4.383, 21.634], [-13.083, 2.898, 21.634], [-4.159, 10.322, 21.634], [-10.983, 8.837, 21.634], [-8.358, 7.352, 21.634], [-2.584, 5.868, 21.634], [-9.408, 4.383, 21.634], [-3.634, 2.898, 21.634], [-7.308, 10.322, 21.634], [-1.534, 8.837, 21.634], [-7.571, 9.579, 24.568], [-1.797, 8.095, 24.568], [-8.621, 6.61, 24.568], [-2.846, 5.125, 24.568], [-9.671, 3.64, 24.568], [-3.896, 2.156, 24.568], [-4.946, 8.095, 24.568], [-11.771, 6.61, 24.568], [-5.996, 5.125, 24.568], [-12.82, 3.64, 24.568], [-7.046, 2.156, 24.568], [-10.721, 9.579, 24.568]]}, "work_of_adhesion_is_capped": "The calculated work to part is larger than the metal's own work of cohesion, so the work of adhesion is the latter. The work to part is the interface's, and a margin of under about 0.1 J/m² doesn't settle which would break first.", "notes_on_the_results": {"warnings": ["The first layer's atoms have moved sideways against one another by 1.1 Å in rms, so that layer has turned or rearranged under the rest of the film, and the results are for that structure. In PET-MAD this placing takes 2.13 J/m² to part, against a median of 2.10 for all 16."]}, "run_times": ["search of a film's placings with PET-MAD (144 atoms): 86 s on 16 vCPUs (AMD EPYC).", "r²SCAN+rVV10 relaxation of a slab, 5 runs (48 to 144 atoms): 107 to 1,032 s each on 16 vCPUs (AMD EPYC, Intel Xeon)."]}